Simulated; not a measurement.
{"material": "amorphous Al₀.₉Ta₀.₁O₁.₆ on GaN", "family": "amorphous insulators on GaN and silicon carbide", "design": {"channel": "GaN", "host": "Al", "guest": "Ta", "share": 0.1, "nitrogen": 0}, "what": "one cell of amorphous Al₀.₉Ta₀.₁O₁.₆", "formula": "Al41Ta5O74", "method": "Quenched from the melt with the learned potential PET-MAD, which also gave the vibrations, and relaxed with its cell in r²SCAN (our DFT code). The gap with vibrations is from one snapshot, so its difference from the gap at rest is noisy. A gap is at Γ. It passes over one filled level for every 20 anions, and up to as many empty ones that are spread over fewer than ten atoms. Our DFT code is version 0.2.0, and VASP is version 6.6.1, in our patched build r10. PET-MAD gives forces in two ways, as the gradient of its energy and by a quicker direct prediction, which needn't agree with it. This cell was quenched with the gradient, and the glasses in the method's own check against measurements with the direct forces. The optical permittivity is from r²SCAN in VASP.", "check_against_measurements": {"summary": "Barriers for holes were compared with 18 photoemission values from three groups, mostly of simple oxides on GaN. A change of insulator within one group's values was 0.63 eV off, against 1.03 eV for predicting no change, but among the metal oxides alone it was hardly better than predicting no change. Barriers for electrons failed the same check (1.6 eV off, no better than no change), and oxynitrides, the interface's own dipole and the other properties are unchecked.", "properties": {"barrier for holes": {"bar": "missed, with an error in a change of 0.63 eV, where 0.5 was allowed and predicting no change gives 1.03", "least_change_taken_as_resolved": "0.65 eV"}}, "failed": {"barrier for electrons": "an error in a change of 1.63 eV, against a bar of 0.50 and 1.60 for predicting no change"}}, "known_limit": "Against 12 measured cases on GaN and SiC, ten of this method's conduction edges were within about 0.8 eV, as often high as low. MgO's was about 3 eV too low, and that of an oxide of Al and Ti 1.5 eV too high. So a change in the barrier for electrons between insulators was no better than predicting none.", "caveats": ["By our own rule, a cell is partly crystallised if its cations' strongest Bragg peak is over half a perfect crystal's. Glassy ones have 0.15 to 0.4 of it, and some lie between.", "The hybrid's gaps of these glasses can miss those of real films by about 2 eV either way. Silica's is 9.9 eV against a measured 8.9 (Afanas'ev and Stesmans, 2000), and MgO's barriers on GaN are 2.3 eV for holes and 0.1 for electrons, against a measured 1.2 and 2.8 (Supardan and colleagues, 2019)."], "quench_ps": 14.4, "partly_crystallised": false, "density_g_cm3": 3.804, "optical_permittivity_zz": 2.873, "gap_ev": {"r2scan": 4.864, "hse06": 5.946, "dielectric_dependent_pbe0": 7.685, "dielectric_dependent_pbe0_with_vibrations": 7.229}, "cations": {"Al": {"anions_around": 4.415, "median_bond_angstrom": 1.8}, "Ta": {"anions_around": 5.8, "median_bond_angstrom": 2.013}}, "largest_force_left_ev_angstrom": 0.028, "structure_from_learned_potential": {"lattice_angstrom": [[11.232, 0.0, 0.0], [0.0, 11.232, 0.0], [0.0, 0.0, 11.232]], "sites_fractional": [["O", 0.1655, 0.4649, 0.028], ["O", 0.8898, 0.338, 0.9572], ["O", 0.3449, 0.336, 0.3651], ["O", 0.5931, 0.9342, 0.2422], ["Al", 0.9981, 0.4642, 0.3104], ["O", 0.2429, 0.8084, 0.724], ["Al", 0.1434, 0.6014, 0.521], ["O", 0.6334, 0.1806, 0.1985], ["Al", 0.1764, 0.344, 0.1228], ["O", 0.2688, 0.0511, 0.7343], ["O", 0.6207, 0.637, 0.652], ["O", 0.8335, 0.8215, 0.2959], ["Al", 0.6027, 0.1549, 0.8521], ["O", 0.1729, 0.7107, 0.1082], ["Al", 0.5311, 0.5134, 0.0626], ["O", 0.161, 0.4089, 0.5307], ["Al", 0.6985, 0.3446, 0.6922], ["Al", 0.1333, 0.0897, 0.8125], ["Al", 0.1476, 0.0718, 0.0956], ["Al", 0.1222, 0.8722, 0.6329], ["Ta", 0.4595, 0.6328, 0.5377], ["O", 0.7994, 0.0641, 0.3193], ["Al", 0.4181, 0.2837, 0.7165], ["Al", 0.7641, 0.5873, 0.593], ["O", 0.036, 0.9682, 0.1032], ["Al", 0.6342, 0.0687, 0.3237], ["Al", 0.6039, 0.3226, 0.2549], ["O", 0.7748, 0.2159, 0.486], ["Al", 0.1952, 0.3143, 0.4088], ["O", 0.8473, 0.1277, 0.1018], ["O", 0.2968, 0.6375, 0.5071], ["Al", 0.9566, 0.296, 0.8145], ["O", 0.4639, 0.456, 0.9286], ["O", 0.7564, 0.8261, 0.824], ["O", 0.2666, 0.5987, 0.8951], ["O", 0.8794, 0.6117, 0.6873], ["Al", 0.7899, 0.8869, 0.6808], ["Al", 0.5419, 0.9108, 0.5342], ["O", 0.0912, 0.2155, 0.7034], ["O", 0.0432, 0.9829, 0.7227], ["O", 0.6884, 0.4807, 0.0637], ["O", 0.2855, 0.3611, 0.7751], ["Al", 0.1351, 0.6152, 0.9903], ["Al", 0.6091, 0.7624, 0.767], ["O", 0.8634, 0.8377, 0.5551], ["O", 0.8138, 0.0388, 0.6714], ["O", 0.411, 0.602, 0.7067], ["O", 0.4124, 0.9639, 0.5991], ["O", 0.3073, 0.3025, 0.0335], ["O", 0.6344, 0.8727, 0.6531], ["O", 0.1444, 0.5825, 0.6815], ["Al", 0.9017, 0.1745, 0.3913], ["Ta", 0.3197, 0.7199, 0.1792], ["O", 0.6207, 0.819, 0.0363], ["O", 0.1866, 0.9624, 0.5235], ["O", 0.6745, 0.6622, 0.2102], ["O", 0.5733, 0.2765, 0.3998], ["O", 0.9228, 0.3411, 0.3846], ["O", 0.6326, 0.1905, 0.701], ["Ta", 0.4115, 0.9827, 0.1987], ["Al", 0.6933, 0.8131, 0.1879], ["Al", 0.0025, 0.5784, 0.7672], ["Ta", 0.927, 0.752, 0.4305], ["O", 0.0364, 0.4226, 0.7797], ["Al", 0.9499, 0.2067, 0.0245], ["O", 0.3414, 0.8437, 0.2881], ["Al", 0.7425, 0.3908, 0.9508], ["O", 0.2115, 0.1604, 0.4443], ["O", 0.086, 0.2207, 0.0957], ["O", 0.7197, 0.4176, 0.295], ["O", 0.6732, 0.0401, 0.936], ["O", 0.0391, 0.5908, 0.4011], ["O", 0.2203, 0.0837, 0.9522], ["O", 0.5693, 0.6562, 0.8781], ["O", 0.0218, 0.6519, 0.8984], ["O", 0.4473, 0.1848, 0.844], ["Al", 0.3579, 0.164, 0.976], ["Al", 0.4894, 0.7661, 0.9752], ["Al", 0.3022, 0.4372, 0.9272], ["Al", 0.7318, 0.8951, 0.9624], ["O", 0.3894, 0.2054, 0.58], ["O", 0.9154, 0.5227, 0.1964], ["O", 0.8094, 0.633, 0.4495], ["Al", 0.2892, 0.0745, 0.5727], ["Al", 0.7694, 0.3645, 0.4342], ["O", 0.504, 0.517, 0.4327], ["Al", 0.4132, 0.468, 0.3161], ["O", 0.509, 0.7741, 0.4711], ["Al", 0.763, 0.539, 0.1991], ["O", 0.5284, 0.3911, 0.6956], ["O", 0.7005, 0.4477, 0.8141], ["O", 0.3198, 0.5788, 0.2678], ["Al", 0.2681, 0.6523, 0.75], ["Al", 0.7093, 0.1159, 0.5839], ["O", 0.4456, 0.6448, 0.0789], ["Al", 0.4333, 0.2188, 0.4254], ["O", 0.4693, 0.847, 0.8284], ["O", 0.6269, 0.03, 0.4816], ["Ta", 0.9182, 0.9686, 0.2241], ["O", 0.0713, 0.7512, 0.5451], ["O", 0.3874, 0.8527, 0.0708], ["O", 0.8509, 0.2626, 0.7087], ["O", 0.8084, 0.8995, 0.0991], ["Al", 0.0967, 0.0384, 0.4153], ["O", 0.2597, 0.054, 0.1989], ["O", 0.6611, 0.2555, 0.9613], ["O", 0.9825, 0.106, 0.5092], ["Al", 0.1511, 0.3687, 0.6841], ["O", 0.1335, 0.3789, 0.2741], ["Al", 0.9548, 0.1155, 0.6613], ["Al", 0.698, 0.1383, 0.0639], ["O", 0.0151, 0.1112, 0.293], ["O", 0.9963, 0.1534, 0.8839], ["O", 0.4547, 0.0832, 0.0669], ["Al", 0.3585, 0.9177, 0.741], ["O", 0.0234, 0.8996, 0.3526], ["O", 0.4553, 0.0858, 0.3382], ["O", 0.4976, 0.4209, 0.1908], ["O", 0.7351, 0.4348, 0.5671], ["Al", 0.5411, 0.5209, 0.7935]]}, "structure_after_r2scan": {"lattice_angstrom": [[11.495, 0.396, -0.05], [0.396, 10.985, -0.011], [-0.05, -0.011, 11.057]], "sites_fractional": [["O", 0.1536, 0.4754, 0.0186], ["O", 0.9012, 0.3526, 0.9445], ["O", 0.3434, 0.3286, 0.3616], ["O", 0.5862, 0.9365, 0.2649], ["Al", 0.9933, 0.4629, 0.3142], ["O", 0.2513, 0.8112, 0.7228], ["Al", 0.1491, 0.6016, 0.5149], ["O", 0.6425, 0.1638, 0.182], ["Al", 0.1702, 0.352, 0.1161], ["O", 0.2738, 0.0555, 0.7226], ["O", 0.6136, 0.626, 0.6546], ["O", 0.8396, 0.8207, 0.27], ["Al", 0.6033, 0.163, 0.854], ["O", 0.1693, 0.7263, 0.1047], ["Al", 0.5296, 0.5015, 0.0591], ["O", 0.1654, 0.4235, 0.5254], ["Al", 0.7025, 0.3376, 0.69], ["Al", 0.144, 0.1014, 0.804], ["Al", 0.1507, 0.0682, 0.0874], ["Al", 0.1339, 0.8746, 0.6262], ["Ta", 0.4585, 0.624, 0.5361], ["O", 0.8052, 0.0669, 0.3249], ["Al", 0.4149, 0.2911, 0.7163], ["Al", 0.7593, 0.6003, 0.5899], ["O", 0.0364, 0.9737, 0.0924], ["Al", 0.6476, 0.0735, 0.3261], ["Al", 0.6103, 0.3061, 0.2457], ["O", 0.7686, 0.2179, 0.4935], ["Al", 0.1966, 0.3173, 0.4074], ["O", 0.8639, 0.1533, 0.108], ["O", 0.2975, 0.6374, 0.5056], ["Al", 0.9663, 0.3058, 0.7968], ["O", 0.4628, 0.4514, 0.925], ["O", 0.7463, 0.815, 0.8336], ["O", 0.2667, 0.6093, 0.9007], ["O", 0.8598, 0.6721, 0.6864], ["Al", 0.7992, 0.8487, 0.6811], ["Al", 0.5504, 0.9002, 0.5269], ["O", 0.1064, 0.2472, 0.7238], ["O", 0.0587, 0.9861, 0.722], ["O", 0.6854, 0.4755, 0.069], ["O", 0.2862, 0.381, 0.7733], ["Al", 0.1311, 0.6326, 0.9845], ["Al", 0.6079, 0.7584, 0.7711], ["O", 0.8567, 0.8506, 0.5304], ["O", 0.8133, 0.0125, 0.6837], ["O", 0.4118, 0.6037, 0.709], ["O", 0.4235, 0.9526, 0.6005], ["O", 0.3046, 0.3109, 0.0338], ["O", 0.6465, 0.8485, 0.6433], ["O", 0.1471, 0.5846, 0.6843], ["Al", 0.9009, 0.1716, 0.4024], ["Ta", 0.3163, 0.7191, 0.1743], ["O", 0.6271, 0.8103, 0.0529], ["O", 0.199, 0.9533, 0.5114], ["O", 0.6671, 0.6612, 0.2394], ["O", 0.5694, 0.2276, 0.3753], ["O", 0.9267, 0.3412, 0.397], ["O", 0.6402, 0.1868, 0.7023], ["Ta", 0.3977, 0.9803, 0.2224], ["Al", 0.6842, 0.8114, 0.2078], ["Al", 0.9916, 0.6095, 0.7546], ["Ta", 0.9297, 0.7554, 0.4171], ["O", 0.0023, 0.4496, 0.7436], ["Al", 0.9583, 0.2162, 0.0147], ["O", 0.3386, 0.8299, 0.2972], ["Al", 0.7504, 0.389, 0.9508], ["O", 0.1958, 0.1661, 0.4534], ["O", 0.0917, 0.2247, 0.0876], ["O", 0.7121, 0.4036, 0.3033], ["O", 0.6547, 0.0354, 0.9332], ["O", 0.0423, 0.5947, 0.3941], ["O", 0.23, 0.0847, 0.9483], ["O", 0.5709, 0.6506, 0.8841], ["O", 0.022, 0.6792, 0.887], ["O", 0.4493, 0.1925, 0.8501], ["Al", 0.3594, 0.1655, 0.9802], ["Al", 0.4963, 0.7653, 0.9857], ["Al", 0.3031, 0.444, 0.9281], ["Al", 0.7188, 0.8914, 0.9666], ["O", 0.3895, 0.2071, 0.5818], ["O", 0.9005, 0.5141, 0.2018], ["O", 0.8193, 0.6307, 0.4483], ["Al", 0.3015, 0.0669, 0.5544], ["Al", 0.7806, 0.3706, 0.4425], ["O", 0.4981, 0.4978, 0.4309], ["Al", 0.4092, 0.458, 0.3097], ["O", 0.5112, 0.7608, 0.4664], ["Al", 0.7512, 0.5317, 0.2096], ["O", 0.528, 0.3885, 0.6895], ["O", 0.6971, 0.4433, 0.8133], ["O", 0.3118, 0.5695, 0.2559], ["Al", 0.2701, 0.653, 0.7502], ["Al", 0.7145, 0.1011, 0.5878], ["O", 0.4507, 0.6411, 0.0831], ["Al", 0.433, 0.2104, 0.4296], ["O", 0.4755, 0.851, 0.8352], ["O", 0.6321, 0.0228, 0.4835], ["Ta", 0.9227, 0.9789, 0.2145], ["O", 0.0686, 0.7541, 0.5477], ["O", 0.3896, 0.8548, 0.0793], ["O", 0.8557, 0.2482, 0.7085], ["O", 0.7892, 0.9511, 0.0943], ["Al", 0.0984, 0.0398, 0.4164], ["O", 0.2406, 0.0406, 0.2109], ["O", 0.6847, 0.2489, 0.9569], ["O", 0.9799, 0.0961, 0.5218], ["Al", 0.1486, 0.3989, 0.6854], ["O", 0.1291, 0.3802, 0.2713], ["Al", 0.9399, 0.095, 0.6778], ["Al", 0.7255, 0.1166, 0.0581], ["O", 0.0109, 0.1138, 0.2968], ["O", 0.999, 0.1497, 0.8745], ["O", 0.434, 0.0894, 0.0982], ["Al", 0.3638, 0.9179, 0.741], ["O", 0.0226, 0.8961, 0.3452], ["O", 0.4059, 0.0622, 0.3813], ["O", 0.4993, 0.4083, 0.1873], ["O", 0.7474, 0.442, 0.5771], ["Al", 0.5418, 0.5187, 0.7914]]}, "run_times": ["r²SCAN and HSE06 on the channel's crystal in our DFT code (4 atoms): 11 s on 16 vCPUs (Intel Xeon).", "melt and quench of the insulator on the channel with PET-MAD, 10 runs (302 atoms): 1,329 to 1,986 s each on 16 vCPUs (AMD EPYC).", "r²SCAN relaxation of the stack in our DFT code, 10 runs (392 atoms): 284 to 686 s each on 16 vCPUs (AMD EPYC, Intel Xeon).", "melt, quench and vibrations of the glass with PET-MAD, on its energy's gradient, 6 runs (120 atoms): 2,343 to 4,882 s each on 4 vCPUs (AMD EPYC, Intel Xeon).", "r²SCAN relaxation of the glass in our DFT code, 6 runs (120 atoms): 90 to 386 s each on 16 vCPUs (AMD EPYC, Intel Xeon).", "levels of the glass in our DFT code, once with HSE06 and twice with dielectric-dependent PBE0, 6 runs (120 atoms): 142 to 368 s each on 16 vCPUs (AMD EPYC)."]}